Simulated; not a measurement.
{"formula": "Pt3Ga", "space_group": "Pm-3m", "property": "Bader charges", "method": {"name": "r²SCAN, with Bader's analysis of the density", "program": "our DFT code", "known_error": "In our tests on over 100 crystals, our DFT code's and VASP's mean charges of an element differed by 0.01 e in the median, and by about 0.3 e at most, in perchlorates, where our DFT code's match a calculation with all the electrons."}, "notes": ["A Bader charge is not an oxidation state: in a salt it's usually smaller, and in an alloy it also counts how the atoms share the space.", "Our own script averages the atoms' charges, and gives any maximum of the density on a bond between two like atoms of a non-metal or metalloid to those atoms.", "Electrons between the atoms, as in an electride, count as an atom's unless the density has a maximum there.", "The values leave out spin–orbit coupling.", "The remaining notes are on the crystal's structure and ground state.", "A real form can lie above another if it is made at high pressure or temperature. DFT can also misrank two forms, as r²SCAN puts rutile above anatase, and hcp Co above bcc."], "structure": {"cell": {"a": 3.908}, "sites": [["Pt", "3c", 0, 0.5, 0.5], ["Ga", "1a", 0, 0, 0]], "relaxed_in": "r²SCAN", "starting_structure": "a calculated one from the Materials Project"}, "values": {"mean_charges_e": {"Pt": -0.33, "Ga": 0.99}, "mean_basin_volumes_Å3": {"Pt": 16.5, "Ga": 10.2}}, "ground_state": {"method": "r²SCAN", "program": "our DFT code", "energy_above_hull_meV_per_atom": 21, "magnetic_order": "none"}, "notes_on_the_results": {"notes": ["The remaining notes are on the crystal's structure and ground state.", "The crystal lies 21 meV per atom above another structure of this formula, a measured one (COD 1523390) in space group P4/mbm."]}, "run_times": {"this_property": ["Our DFT code, r²SCAN single point with Bader charges (4 atoms, 3,456 k-points): 10 s on 4 vCPUs (AMD EPYC)."]}}